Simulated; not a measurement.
{"formula": "NaSnN", "space_group": "P6_3mc", "property": "Bader charges", "method": {"name": "r²SCAN+rVV10, with Bader's analysis of the density", "program": "our DFT code", "known_error": "In our tests on over 100 crystals, our DFT code's and VASP's mean charges of an element differed by 0.01 e in the median, and by about 0.3 e at most, in perchlorates, where our DFT code's match a calculation with all the electrons."}, "notes": ["A Bader charge is not an oxidation state: in a salt it's usually smaller, and in an alloy it also counts how the atoms share the space.", "Our own script averages the atoms' charges, and gives any maximum of the density on a bond between two like atoms of a non-metal or metalloid to those atoms.", "The values leave out spin–orbit coupling.", "The remaining notes are on the crystal's structure and ground state.", "One of its competing phases is an azide, and r²SCAN makes azides too stable beside N₂. So an azide can seem stable though the real one would release energy by giving off N₂.", "The gap in r²SCAN+rVV10 is typically 20 to 30% too narrow, by our tests."], "values": {"mean_charges_e": {"Na": 0.82, "Sn": 0.84, "N": -1.66}, "mean_basin_volumes_Å3": {"Na": 9.2, "Sn": 25.4, "N": 17.0}}, "structure": {"cell": {"a": 3.32, "c": 10.806}, "sites": [["Na", "2b", "1/3", "2/3", 0], ["Sn", "2a", 0, 0, 0.2443], ["N", "2b", "1/3", "2/3", 0.6456]], "relaxed_in": "r²SCAN+rVV10", "starting_structure": "a measured one from the Crystallography Open Database"}, "ground_state": {"method": "r²SCAN+rVV10", "program": "our DFT code", "energy_above_hull_meV_per_atom": 0, "magnetic_order": "none"}, "run_times": {"this_property": ["Our DFT code, r²SCAN+rVV10 single point with Bader charges (6 atoms, 484 k-points): 11 s on 4 vCPUs (AMD EPYC)."]}}